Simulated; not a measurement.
{"formula": "KAg2SbS4", "space_group": "I-42m", "property": "relaxed structure and ground state", "method": {"name": "HSEsol", "program": "dft", "in_general": "The crystal is relaxed with density functional theory in a plane-wave PAW code, using HSEsol, a hybrid of PBEsol with a quarter of exact exchange at short range, with spin. DFT starts from a learned potential's guess (PET-MAD or PET-OMat) where that lies near the starting structure, and from the starting structure too where the guess goes far. A few collinear magnetic orders are tried wherever a moment survives, and the relaxation keeps the starting symmetry unless such an order lowers it. All this is at 0 K, for perfectly ordered crystals, without zero-point energy, spin–orbit coupling, a Hubbard U or long-range dispersion forces. Here r²SCAN relaxes each crystal first and searches its magnetic orders. HSEsol then relaxes it again on a coarser k-mesh, and its energy is corrected to the usual mesh by the change that r²SCAN shows between the two. In HSE06, where we tested it, that leaves an error of about 2 meV per atom in an insulator, and up to 20 in a metal. Where both functionals give a crystal no moments and a gap of over 0.15 eV, and r²SCAN shows that the coarser mesh displaces its structure, that is corrected in the same way.", "caveats": ["HSEsol keeps HSE06's screening length, which HSE06's authors chose partly by its agreement with 13 solids' measured band gaps, and this crystal may have been among them."]}, "values": {"volume_Å3_per_atom": 24.79, "density_g_per_cm3": 4.23, "formation_energy_eV_per_atom": -0.463, "band_gap_eV": 1.5, "least_direct_gap_eV": 2.33, "magnetic_order": "none"}, "structure": {"cell": {"a": 6.744, "c": 8.723}, "sites": [["K", "2a", 0, 0, 0], ["Ag", "4d", 0, 0.5, 0.25], ["Sb", "2b", 0, 0, 0.5], ["S", "8i", 0.2001, 0.2001, 0.3465]], "relaxed_in": "HSEsol", "starting_structure": "a measured one from the Crystallography Open Database", "before_relaxation": {"space_group": "I-42m", "cell": {"a": 6.886, "c": 8.438}, "sites": [["K", "2a", 0, 0, 0], ["Ag", "4d", 0, 0.5, 0.25], ["Sb", "2b", 0, 0, 0.5], ["S", "8i", 0.199, 0.199, 0.342]]}}, "measured": ["Measured at an unlisted temperature: a = 6.886 Å and c = 8.438 Å (Schimek et al., Journal of Solid State Chemistry, 1996; COD 1509659). The relaxed volume is 0.8% smaller. In the measured cell, the relaxed fractional coordinates put every atom within 0.04 Å of its measured place."], "notes_on_the_results": {"notes": ["Relaxed KAg₂SbS₄: space group I-42m, 8 atoms in the primitive cell, 24.79 Å³ per atom, 4.23 g/cm³", "Neighbours: K has 8 S (4 at 3.16 and 4 at 3.57 Å) [distorted KS₈ triangular dodecahedron]. Ag has 4 S at 2.57 Å [AgS₄, with angles of 96 and 142°]. Sb has 4 S at 2.33 Å [SbS₄ tetrahedron]. S has 1 Sb at 2.33 Å, 2 Ag at 2.57 Å and 2 K at 3.16 and 3.57 Å.", "Formation energy: −0.463 eV per atom, from bcc K (space group Im-3m), fcc Ag (space group Fm-3m), rhombohedral Sb (space group R-3m) and orthorhombic S₈ (space group Fddd).", "Magnetism: no moments. No lower state with moments came from a search in r²SCAN, or from a start with high spins in HSEsol.", "r²SCAN had relaxed the crystal to 25.39 Å³ per atom.", "Band gap (HSEsol): 1.50 eV, indirect, from the zone-boundary point k = (0, 0, 1) to Γ. The least direct gap is 2.33 eV, at Γ. On this structure r²SCAN's gap is 0.93 eV, and its least direct gap is 1.73 eV. Here k is in the reciprocal axes of the conventional cell."]}, "run_times": {"this_calculation": ["r²SCAN single point, 5 runs (8 atoms): from 8 s (75 k-points) to 22 s (6×6×6 k-mesh) on 4 vCPUs (Intel Xeon), summing to 70 s.", "r²SCAN relaxation, 2 runs (8 atoms): 18 s (75 k-points, 6 steps) and 20 s (5×5×5 k-mesh, 2 steps) on 4 vCPUs (Intel Xeon).", "HSEsol single point, 4 runs (8 atoms, 75 k-points): from 24 s to 58 s (spin-polarised) on 16 vCPUs (AMD EPYC), summing to 2.7 min.", "PBEsol+U single point (8 atoms, 16 k-points, spin-polarised): 8 s on 4 vCPUs (Intel Xeon).", "HSEsol relaxation (8 atoms, 75 k-points, 6 steps): 2.6 min on 16 vCPUs (AMD EPYC).", "r²SCAN single point with band energies, 2 runs (8 atoms, 5×5×5 k-mesh): 6 s (bands at 6 k-points) and 16 s (bands at 70 k-points) on 4 vCPUs (Intel Xeon).", "HSEsol single point with band energies (8 atoms, 75 k-points, bands at 3 k-points): 38 s on 16 vCPUs (AMD EPYC).", "Together these used 1.7 vCPU-hours."]}}